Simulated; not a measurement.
{"subject": "Diffusion of Zr in place of Cu, with one Cu vacancy, along the (112)[1-10] symmetric tilt boundary of CuAl2 (θ phase)", "series": ["Vacancies, alone or with a guest, diffusing along the (112)[1-10] symmetric tilt boundary of CuAl2 (θ phase), in which the moving element changes", "Diffusion of Zr in place of Cu, with one Cu vacancy, along grain boundaries of CuAl2 (θ phase), in which the boundary changes"], "method": "Plane-wave PAW r²SCAN, at a cutoff of 450 eV, with no spin–orbit coupling, zero-point energy, tunnelling or entropy. The periodic cell has 138 sites and one defect, 9.8 Å from its images. Its size is fixed, as are the atoms at its second boundary, 12.1 Å away. The perfect crystal's cell has 96 sites, and meshes that are about as dense. A learned potential proposed the defect's forms and the hops between them, some of several atoms at once, within about 4.5 Å of the boundary. An optimiser of ours then relaxed on r²SCAN's forces the forms that might be lowest, and the forms and saddles of the lowest routes, aiming at 0.03 eV/Å, on 6 k-points and with a Gaussian smearing of 0.25 eV. Those runs had no spin. It passed by those of the host's hops that the potential, corrected by the case's DFT results, put about 0.3 eV or more under their route's top. For some lesser hop it found only a path that stays under the route's top, and no saddle. Hops in which atoms pass from site to site in a ring round the cell, or that take an antisite about half its width from the rest of the defect, were left out. Each relaxed hop was traced from end to end, in steps that move no atom by more than about 1 Å, so a short one may have no points but its ends and its top. No frequencies were calculated. Each energy is a single point on 31 k-points, with a search for lower electronic states, extrapolated from a smearing of 0.15 eV. There the program solves a few k-points and interpolates to the rest, and the search's trials take a coarser mesh. The other methods are such single points on r²SCAN's deciding structures, on 31 k-points, scaled to their own volume of CuAl2: PBEsol (360 eV, lengths × 1.0011) and RPBE (360 eV, lengths × 1.0199). Lengths, charges and moments are r²SCAN's. A route is a chain of hops that carries Zr on without end, at least partly along the named direction, and its migration barrier is its highest point over that defect's lowest form. A guest and its vacancy or extra atom travel together, within about half the cell's width, so routes on which they part are left out. Of the host's atoms only Cu was sent from site to site, so forms and routes with antisites weren't sought, though any that turned up count. They could raise or lower the barrier. Each migration barrier counts from the lowest state in its own cell, so where the boundary binds the mover it can have a higher one than the crystal and still carry more.", "known_errors": "In random cases without a gap, a second search, twice as hard and on another potential, changed the easiest direction's value by 0.03 eV on average (2% of the mean value), and by over 0.1 eV in 4 of 32, and the other direction's by 0.02 eV on average (1% of the mean value), and by over 0.1 eV in 3 of 32. In tests, mostly of metals' grain boundaries, a new search in a cell of about twice the area changed the easiest direction's value by 0.15 eV on average (8% of the mean value), and by over 0.1 eV in 7 of 12, and the other direction's by 0.13 eV on average (6% of the mean value), and by over 0.1 eV in 3 of 11. One ordered boundary or interface at 0 K isn't a real one, which is more disordered and has many routes. ", "lab_check": "Too few measurements could be compared to pass or fail our migration barriers in conducting compounds. The mean error of r²SCAN was 1.56 eV for 3 loosely measured activation energies of guests in films of TiN (205% of their size, with all of ours too high). Such measurements disagree widely, and a film may have open gaps between its grains.", "clean_boundary": {"method": "r²SCAN", "crystal": "θ phase", "disorientation_deg": 59.03, "energy_J_m2": 0.232, "excess_volume_A": 0.06, "roomiest_hole_radius_A": 2.33, "roomiest_hole_radius_in_the_bulk_A": 1.85, "repeat_in_coincidence_cells": 2, "found_by": "A search of 14,672 trials on interatomic potentials, ranked by the learned PET-MAD, varied the grains' slide, the boundary's number of atoms and its repeat, at the crystal's composition. r²SCAN relaxed the lowest candidates, and this is the lowest of those that ended soundly, or the simplest that ties with it."}, "doubts": ["At the boundary a lone Cu vacancy's lowest route passes through antisites in r²SCAN. Those weren't sought systematically beside the guest, so the guest's barrier may be too high, and its values don't compare with that vacancy's.", "Some of these results are doubtful; see the notes after them."], "in_the_perfect_crystal": [{"defect": "Zr in place of Cu, with one Cu vacancy", "searched": {"PET-MAD": {"starts": 111, "forms": 47, "paths": 251}, "r²SCAN": {"forms": 5, "paths": 2}}, "forms": [{"form": "A", "Zr": {"neighbours_A": {"Al": [2.88, 2.88, 2.89, 2.9, 3.01, 3.01, 3.03, 3.03], "Cu": [3.17, 3.18, 3.19, 3.2, 3.23, 3.23]}, "next_atom_beyond_those_A": 3.56, "Voronoi_volume_A3": 19.9, "from_the_nearest_Cu_site_A": 3.22, "Bader_charge_e": 1.25}, "antisites": ["Al on Cu, 2.6 Å from the empty site", "Al on Cu, 4.2 Å from the empty site"], "atoms_between_sites": ["Zr"], "element_of_the_empty_site": "Al", "emptiest_Cu_site_before_it_was_emptied": {"neighbours_A": {"Cu": [2.4, 2.4], "Al": [2.56, 2.56, 2.56, 2.56, 2.56, 2.56, 2.56, 2.56]}, "next_atom_beyond_those_A": 4.24, "Voronoi_volume_A3": 12.1}, "nearest_atom_to_that_site_now_A": 0.21, "Zr_to_that_A": 3.23, "host_atoms_well_off_their_sites": 2, "over_the_lowest_form_eV": {"r²SCAN": 0.0}}, {"form": "B", "Zr": {"neighbours_A": {"Al": [2.87, 2.87, 2.9, 2.9, 3.01, 3.02, 3.03, 3.03], "Cu": [3.18, 3.19, 3.19, 3.2, 3.2, 3.21]}, "next_atom_beyond_those_A": 3.55, "Voronoi_volume_A3": 19.9, "from_the_nearest_Cu_site_A": 3.23}, "antisites": ["Al on Cu, 2.6 Å from the empty site", "Al on Cu, 4.2 Å from the empty site"], "atoms_between_sites": ["Zr"], "element_of_the_empty_site": "Al", "emptiest_Cu_site_before_it_was_emptied": {"neighbours_A": {"Cu": [2.4, 2.4], "Al": [2.56, 2.56, 2.56, 2.56, 2.56, 2.56, 2.56, 2.56]}, "next_atom_beyond_those_A": 4.24, "Voronoi_volume_A3": 12.1}, "nearest_atom_to_that_site_now_A": 0.21, "Zr_to_that_A": 3.23, "host_atoms_well_off_their_sites": 2, "over_the_lowest_form_eV": {"r²SCAN": 0.0}}, {"form": "C", "Zr": {"neighbours_A": {"Cu": [2.68, 2.7, 2.76], "Al": [2.78, 2.88, 2.92, 2.98, 2.98, 3.13, 3.15, 3.17, 3.18, 3.21, 3.27]}, "next_atom_beyond_those_A": 3.92, "Voronoi_volume_A3": 18.4, "from_the_nearest_Cu_site_A": 2.46}, "antisites": ["Al on Cu, 2.6 Å from the empty site", "Al on Cu, 4.2 Å from the empty site", "Zr on Al, 2.9 Å from the empty site"], "element_of_the_empty_site": "Al", "emptiest_Cu_site_before_it_was_emptied": {"neighbours_A": {"Cu": [2.4, 2.4], "Al": [2.56, 2.56, 2.56, 2.56, 2.56, 2.56, 2.56, 2.56]}, "next_atom_beyond_those_A": 4.24, "Voronoi_volume_A3": 12.1}, "nearest_atom_to_that_site_now_A": 0.15, "Zr_to_that_A": 2.65, "host_atoms_well_off_their_sites": 2, "over_the_lowest_form_eV": {"r²SCAN": 1.54}}, {"form": "D", "Zr": {"neighbours_A": {"Cu": [2.55, 2.56]}, "next_atom_beyond_those_A": 2.86, "Voronoi_volume_A3": 19.3, "from_the_nearest_Cu_site_A": 2.11, "Bader_charge_e": 1.24}, "antisites": ["Al on Cu, 2.6 Å from the empty site", "Al on Cu, 4.2 Å from the empty site"], "atoms_between_sites": ["Zr"], "element_of_the_empty_site": "Al", "emptiest_Cu_site_before_it_was_emptied": {"neighbours_A": {"Cu": [2.4, 2.4], "Al": [2.56, 2.56, 2.56, 2.56, 2.56, 2.56, 2.56, 2.56]}, "next_atom_beyond_those_A": 4.24, "Voronoi_volume_A3": 12.1}, "nearest_atom_to_that_site_now_A": 0.15, "Zr_to_that_A": 3.17, "host_atoms_well_off_their_sites": 2, "over_the_lowest_form_eV": {"r²SCAN": 2.03}}], "main_hops": [{"hop": 1, "between_forms": ["C", "D"], "atoms_that_move_A": [["Zr", 1.34]], "Zr_at_the_top": {"neighbours_A": {"Cu": [2.55, 2.56]}, "next_atom_beyond_those_A": 2.86, "Voronoi_volume_A3": 19.3, "Bader_charge_e": 1.24}, "top": "Its higher end, as no barrier was found between the two.", "top_over_its_two_ends_eV": {"r²SCAN": [0.5, 0.0]}, "top_over_the_lowest_form_eV": {"r²SCAN": 2.03}}], "lowest_route_in_any_direction": {"hops_in_a_repeat": 26, "repeat_A": 4.8, "highest_hop": 1, "migration_barrier_eV": {"r²SCAN": 2.03, "PBEsol": 1.81, "RPBE": 1.74}}}], "at_the_boundary": [{"defect": "Zr in place of Cu, with one Cu vacancy", "searched": {"PET-MAD": {"starts": 716, "forms": 612, "paths": 695}, "r²SCAN": {"forms": 68, "paths": 28, "further_tops_looked_at": 27}}, "forms": [{"form": "A", "Zr": {"height_A": 0.4, "neighbours_A": {"Al": [2.77, 2.79, 2.83, 2.88, 2.93, 2.96, 3.06, 3.09, 3.18, 3.28, 3.41], "Cu": [3.04, 3.05, 3.25, 3.34]}, "next_atom_beyond_those_A": 3.91, "Voronoi_volume_A3": 18.5, "from_the_nearest_Cu_site_A": 1.41}, "antisites": ["Al on Cu, 4.0 Å from the empty site"], "atoms_between_sites": ["Zr"], "element_of_the_empty_site": "Cu", "emptiest_Cu_site_before_it_was_emptied": {"height_A": 0.03, "neighbours_A": {"Al": [2.43, 2.46, 2.58, 2.59, 2.62, 2.66, 2.77], "Cu": [2.48, 2.72]}, "next_atom_beyond_those_A": 3.1, "Voronoi_volume_A3": 13.8}, "nearest_atom_to_that_site_now_A": 0.32, "Zr_to_that_A": 3.22, "host_atoms_well_off_their_sites": 1, "over_the_lowest_form_eV": {"r²SCAN": 0.0}}, {"form": "B", "Zr": {"height_A": 0.05, "neighbours_A": {"Cu": [2.62, 2.99, 3.0], "Al": [2.71, 2.81, 2.84, 2.84, 2.87, 2.88, 2.89, 2.93, 2.98, 3.3]}, "next_atom_beyond_those_A": 3.48, "Voronoi_volume_A3": 16.5, "from_the_nearest_Cu_site_A": 0.55}, "emptiest_Cu_site_before_it_was_emptied": {"height_A": 0.07, "neighbours_A": {"Al": [2.41, 2.54, 2.56, 2.61, 2.66, 2.69, 2.83, 2.87, 2.92], "Cu": [2.5, 2.89]}, "next_atom_beyond_those_A": 3.44, "Voronoi_volume_A3": 13.9}, "nearest_atom_to_that_site_now_A": 2.27, "Zr_to_that_A": 4.83, "over_the_lowest_form_eV": {"r²SCAN": 0.5}}, {"form": "C", "Zr": {"height_A": 0.6, "neighbours_A": {"Al": [2.71, 2.77, 2.84, 2.89, 3.04, 3.06, 3.11, 3.12, 3.17, 3.2, 3.3], "Cu": [2.96, 3.34]}, "next_atom_beyond_those_A": 3.52, "Voronoi_volume_A3": 19.4, "from_the_nearest_Cu_site_A": 1.38}, "emptiest_Cu_site_before_it_was_emptied": {"height_A": 1.85, "neighbours_A": {"Al": [2.49, 2.52, 2.52, 2.56, 2.56, 2.61, 2.68, 2.76, 2.94], "Cu": [2.53, 2.72]}, "next_atom_beyond_those_A": 3.91, "Voronoi_volume_A3": 13.0}, "nearest_atom_to_that_site_now_A": 1.47, "Zr_to_that_A": 1.47, "over_the_lowest_form_eV": {"r²SCAN": 1.23}}, {"form": "D", "Zr": {"height_A": 2.08, "neighbours_A": {"Al": [2.63, 2.67, 2.73, 2.8, 2.89, 3.04, 3.15, 3.16, 3.25, 3.27, 3.36], "Cu": [2.65, 2.81, 3.23]}, "next_atom_beyond_those_A": 3.84, "Voronoi_volume_A3": 17.0, "from_the_nearest_Cu_site_A": 0.92}, "emptiest_Cu_site_before_it_was_emptied": {"height_A": 0.03, "neighbours_A": {"Al": [2.43, 2.46, 2.58, 2.59, 2.62, 2.66, 2.77], "Cu": [2.48, 2.72]}, "next_atom_beyond_those_A": 3.1, "Voronoi_volume_A3": 13.8}, "nearest_atom_to_that_site_now_A": 2.17, "Zr_to_that_A": 5.31, "over_the_lowest_form_eV": {"r²SCAN": 1.54}}, {"form": "E", "Zr": {"height_A": 1.83, "neighbours_A": {"Al": [2.7, 2.71, 2.72, 2.82, 2.83, 2.95, 3.02, 3.06, 3.11, 3.29], "Cu": [2.8]}, "next_atom_beyond_those_A": 3.49, "Voronoi_volume_A3": 18.3, "from_the_nearest_Cu_site_A": 0.77}, "emptiest_Cu_site_before_it_was_emptied": {"height_A": 0.21, "neighbours_A": {"Al": [2.39, 2.44, 2.45, 2.52, 2.56, 2.6, 2.69], "Cu": [2.52, 2.74, 2.98]}, "next_atom_beyond_those_A": 3.19, "Voronoi_volume_A3": 13.1}, "nearest_atom_to_that_site_now_A": 2.2, "Zr_to_that_A": 2.36, "host_atoms_well_off_their_sites": 1, "over_the_lowest_form_eV": {"r²SCAN": 1.57}}], "main_hops": [{"hop": 1, "between_forms": ["one that isn't listed", "one that isn't listed"], "atoms_that_move_A": [["Cu", 2.36]], "Cu_at_the_top": {"height_A": 2.89, "neighbours_A": {"Al": [2.4, 2.42, 2.46, 2.46]}, "next_atom_beyond_those_A": 2.94, "Voronoi_volume_A3": 16.2}, "top_over_the_lowest_form_eV": {"r²SCAN": 2.39}}, {"hop": 2, "between_forms": ["one that isn't listed", "one that isn't listed"], "atoms_that_move_A": [["Cu", 2.95], ["Al", 0.84]], "Cu_at_the_top": {"height_A": 3.08, "neighbours_A": {"Al": [2.26, 2.26, 2.39, 2.5, 2.58], "Cu": [2.58]}, "next_atom_beyond_those_A": 2.9, "Voronoi_volume_A3": 13.8}, "top_over_the_lowest_form_eV": {"r²SCAN": 2.42}}, {"hop": 3, "between_forms": ["B", "C"], "atoms_that_move_A": [["Cu", 4.01], ["Zr", 1.8], ["Al", 1.24], ["Al", 1.09], ["Al", 0.84]], "Zr_at_the_top": {"height_A": 0.56, "neighbours_A": {"Al": [2.71, 2.8, 2.85, 2.88, 3.0, 3.06, 3.12, 3.19, 3.25, 3.29], "Cu": [2.94, 3.13, 3.38]}, "next_atom_beyond_those_A": 3.51, "Voronoi_volume_A3": 19.8}, "top_over_its_two_ends_eV": {"r²SCAN": [1.94, 1.21]}, "top_over_the_lowest_form_eV": {"r²SCAN": 2.44}}, {"hop": 4, "between_forms": ["D", "E"], "atoms_that_move_A": [["Cu", 3.81]], "Cu_at_the_top": {"height_A": 0.23, "neighbours_A": {"Al": [2.37, 2.38, 2.41, 2.46, 2.56], "Cu": [2.61, 2.64]}, "next_atom_beyond_those_A": 3.07, "Voronoi_volume_A3": 15.5}, "top_over_its_two_ends_eV": {"r²SCAN": [0.91, 0.88]}, "top_over_the_lowest_form_eV": {"r²SCAN": 2.45}}], "lowest_route_along_[1-10]": {"hops_in_a_repeat": 44, "repeat_A": {"[1-10]": 8.49, "[11-1]": 4.88}, "highest_hop": 4, "migration_barrier_eV": {"r²SCAN": 2.45, "PBEsol": 2.52, "RPBE": 2.11}}, "lowest_route_along_[11-1]": {"hops_in_a_repeat": 44, "repeat_A": {"[1-10]": 8.49, "[11-1]": 4.88}, "highest_hop": 4, "migration_barrier_eV": {"r²SCAN": 2.45, "PBEsol": 2.52, "RPBE": 2.11}}}], "result": {"in the perfect crystal": {"migration_barrier_eV": {"r²SCAN": 2.03, "PBEsol": 1.81, "RPBE": 1.74}}, "along [1-10]": {"migration_barrier_eV": {"r²SCAN": 2.45, "PBEsol": 2.52, "RPBE": 2.11}}, "along [11-1]": {"migration_barrier_eV": {"r²SCAN": 2.45, "PBEsol": 2.52, "RPBE": 2.11}}, "easiest_top_over_the_lowest_state_in_the_perfect_crystal_eV": {"r²SCAN": 2.03, "PBEsol": 1.92, "RPBE": 1.73}, "easiest_direction_less_the_perfect_crystal_eV": {"r²SCAN": 0.42, "PBEsol": 0.71, "RPBE": 0.38}, "with_the_segregation_energy_counted": {"about": "That difference plus the segregation energy is the change in the activation energy of the flux that this defect carries, while it's dilute and in equilibrium with the perfect crystal. A strongly bound one soon fills its sites, and then gains less. Another defect may carry more.", "easiest_direction_less_the_perfect_crystal_eV": {"r²SCAN": -0.01, "PBEsol": 0.11, "RPBE": 0.0}, "agreement": "In PBEsol that flux has a higher activation energy along the boundary. In r²SCAN and RPBE the difference is within 0.05 eV of zero. They span 0.12 eV, or 109% of the largest."}, "log10_rates": {"about": "The common logarithm of (kT/h) exp(−E/kT), per second, with that migration barrier as E. The prefactor is assumed, and entropies and correlation are left out, so it may be off by a few powers of ten. It's for a defect that is already there.", "at_100_C": {"easiest direction": {"r²SCAN": -20.2, "PBEsol": -21.1, "RPBE": -15.6, "spread": 5.5}, "perfect crystal": {"r²SCAN": -14.5, "PBEsol": -11.6, "RPBE": -10.6, "spread": 3.9}}, "at_400_C": {"easiest direction": {"r²SCAN": -5.2, "PBEsol": -5.7, "RPBE": -2.7, "spread": 3.0}, "perfect crystal": {"r²SCAN": -2.1, "PBEsol": -0.4, "RPBE": 0.1, "spread": 2.2}}}}, "structures": {"of": "Zr in place of Cu, with one Cu vacancy, at the boundary, relaxed in r²SCAN", "cell_A": [[8.4873, 4.8752, 0.0], [0.0, 9.7504, 0.0], [0.0, 0.0, 24.1337]], "boundary_at_z_A": 12.07, "symbols": "Al Al Al Al Al Al Al Al Al Al Al Al Al Al Al Cu Cu Cu Cu Cu Cu Cu Cu Cu Cu Cu Al Al Al Al Al Al Al Al Al Al Al Al Al Al Al Al Al Al Al Al Al Al Al Al Al Al Al Al Al Al Al Al Al Al Al Al Al Al Al Al Al Al Al Al Al Al Al Al Al Al Al Al Al Al Al Al Al Al Al Al Al Al Al Al Al Al Al Al Al Al Al Al Al Al Al Al Al Cu Cu Cu Cu Cu Cu Cu Cu Cu Cu Cu Cu Cu Cu Cu Cu Cu Cu Cu Cu Cu Cu Cu Cu Cu Cu Cu Cu Cu Cu Cu Cu Cu Zr", "lowest_form_A": [[5.26, 6.21, 0.24], [5.37, 11.35, 0.3], [1.02, 3.48, 0.87], [1.04, 8.43, 1.06], [6.68, 4.68, 1.79], [3.84, 9.62, 1.83], [6.82, 9.65, 1.85], [3.94, 4.65, 1.85], [4.6, 9.84, 22.17], [7.44, 8.48, 22.81], [7.35, 13.24, 23.09], [3.24, 3.05, 23.46], [3.14, 7.98, 23.46], [8.26, 5.86, 23.91], [8.46, 10.73, 23.94], [2.21, 10.49, 0.03], [5.4, 8.66, 0.21], [7.33, 7.24, 1.54], [7.44, 12.09, 1.56], [3.24, 7.19, 1.64], [3.24, 2.31, 1.65], [5.28, 12.27, 22.18], [5.28, 7.36, 22.19], [1.08, 7.25, 22.24], [1.07, 2.35, 22.29], [2.49, 5.52, 24.07], [1.12, 5.88, 2.39], [1.08, 1.11, 2.4], [5.34, 12.11, 3.08], [5.32, 7.27, 3.09], [8.24, 13.3, 3.77], [8.24, 8.4, 3.78], [2.41, 3.52, 3.82], [2.42, 8.39, 3.82], [5.33, 4.71, 4.45], [5.33, 9.59, 4.46], [1.07, 1.17, 5.22], [1.09, 6.07, 5.23], [6.68, 7.23, 5.85], [6.67, 12.12, 5.86], [3.97, 7.21, 5.9], [3.97, 2.34, 5.9], [1.07, 8.41, 6.56], [1.08, 3.53, 6.52], [5.31, 4.83, 7.25], [5.33, 9.73, 7.29], [8.25, 10.95, 7.93], [8.24, 6.04, 7.9], [2.4, 10.9, 7.96], [2.42, 6.02, 8.0], [5.3, 7.19, 8.6], [5.33, 12.07, 8.68], [1.01, 8.64, 9.44], [1.07, 3.52, 9.33], [6.79, 9.8, 9.83], [6.55, 4.91, 9.7], [4.01, 9.69, 9.83], [3.78, 4.79, 10.09], [1.03, 5.94, 10.62], [1.11, 1.17, 11.12], [5.11, 11.42, 11.44], [5.43, 6.55, 11.43], [-1.96, 8.81, 12.11], [-0.01, 3.7, 11.81], [3.6, 8.57, 12.24], [3.03, 3.37, 12.36], [7.34, 11.08, 12.9], [7.64, 6.1, 13.27], [2.09, 10.21, 13.89], [4.6, 5.08, 13.91], [1.38, 5.25, 13.67], [4.8, 10.04, 13.97], [7.39, 8.77, 14.47], [7.36, 13.42, 14.62], [3.13, 2.62, 15.22], [3.04, 7.42, 14.8], [0.32, 1.43, 15.86], [0.26, 6.33, 15.87], [6.1, 11.17, 15.96], [6.12, 6.24, 15.9], [3.17, 9.91, 16.5], [3.15, 5.24, 16.5], [7.42, 13.48, 17.32], [7.42, 8.6, 17.28], [1.79, 7.44, 17.9], [1.79, 2.56, 17.93], [4.5, 7.42, 17.97], [4.49, 12.3, 17.98], [7.41, 6.25, 18.58], [7.4, 11.12, 18.61], [3.14, 9.75, 19.34], [3.15, 4.88, 19.37], [0.22, 3.65, 19.98], [0.24, 8.54, 19.98], [6.05, 3.7, 20.06], [6.04, 8.59, 20.07], [3.14, 7.42, 20.69], [3.14, 2.53, 20.69], [7.4, 5.95, 21.37], [7.4, 10.92, 21.4], [1.73, 4.75, 21.91], [1.76, 9.67, 21.92], [4.54, 4.93, 22.07], [7.44, 6.02, 3.74], [7.48, 10.91, 3.8], [3.22, 5.99, 3.82], [3.2, 10.88, 3.83], [7.44, 4.79, 5.84], [7.45, 9.67, 5.86], [3.21, 9.65, 5.9], [3.19, 4.77, 5.91], [7.45, 13.31, 7.94], [7.46, 8.44, 7.92], [3.16, 8.42, 7.98], [3.2, 3.55, 7.99], [3.17, 2.3, 10.13], [3.14, 7.3, 10.16], [7.4, 7.23, 10.1], [7.39, 12.23, 10.29], [6.04, 9.05, 11.98], [3.12, 6.09, 12.29], [1.08, 2.7, 13.71], [5.37, 7.42, 13.73], [5.16, 12.44, 13.71], [1.08, 8.68, 15.66], [1.05, 3.91, 15.83], [5.28, 8.62, 15.89], [5.24, 3.81, 15.91], [1.04, 9.84, 17.86], [1.04, 5.0, 17.94], [5.26, 4.99, 17.98], [5.28, 9.85, 17.96], [1.03, 1.26, 20.0], [1.02, 6.15, 20.02], [5.28, 6.18, 20.05], [5.26, 11.03, 20.06], [0.87, 8.15, 12.46]], "top_of_the_easiest_route_A": [[5.26, 6.21, 0.24], [5.37, 11.35, 0.3], [1.02, 3.48, 0.87], [1.04, 8.43, 1.06], [6.68, 4.68, 1.79], [3.84, 9.62, 1.83], [6.82, 9.65, 1.85], [3.94, 4.65, 1.85], [4.6, 9.84, 22.17], [7.44, 8.48, 22.81], [7.35, 13.24, 23.09], [3.24, 3.05, 23.46], [3.14, 7.98, 23.46], [8.26, 5.86, 23.91], [8.46, 10.73, 23.94], [2.21, 10.49, 0.03], [5.4, 8.66, 0.21], [7.33, 7.24, 1.54], [7.44, 12.09, 1.56], [3.24, 7.19, 1.64], [3.24, 2.31, 1.65], [5.28, 12.27, 22.18], [5.28, 7.36, 22.19], [1.08, 7.25, 22.24], [1.07, 2.35, 22.29], [2.49, 5.52, 24.07], [1.12, 5.87, 2.38], [1.07, 1.11, 2.39], [5.34, 12.11, 3.07], [5.31, 7.3, 3.07], [8.24, 13.34, 3.77], [8.24, 8.43, 3.8], [2.39, 3.52, 3.78], [2.41, 8.41, 3.79], [5.34, 4.73, 4.4], [5.34, 9.62, 4.46], [1.07, 1.24, 5.18], [1.1, 6.08, 5.2], [6.69, 7.31, 5.87], [6.69, 12.16, 5.86], [4.0, 7.29, 5.81], [4.0, 2.35, 5.81], [1.06, 8.46, 6.45], [1.06, 3.57, 6.56], [5.34, 4.96, 7.18], [5.3, 9.75, 7.28], [8.31, 11.04, 7.92], [8.1, 6.16, 7.98], [2.38, 11.01, 7.87], [2.48, 6.04, 7.68], [5.16, 7.29, 8.72], [5.32, 12.12, 8.57], [0.96, 9.1, 9.18], [1.18, 4.1, 9.5], [6.65, 9.88, 9.82], [6.83, 4.84, 10.21], [3.62, 9.81, 10.09], [4.12, 4.84, 9.58], [0.38, 5.88, 11.51], [0.89, 1.56, 10.97], [5.47, 11.69, 11.38], [5.1, 6.42, 11.5], [0.37, 8.7, 11.75], [-0.76, 3.68, 12.22], [3.18, 8.2, 12.58], [3.0, 2.19, 12.55], [7.27, 10.96, 13.54], [7.38, 5.99, 13.14], [1.69, 9.92, 13.92], [4.61, 5.1, 13.98], [1.89, 4.84, 13.68], [4.55, 9.96, 13.93], [7.39, 8.56, 14.79], [7.41, 13.5, 14.5], [3.15, 2.44, 15.3], [3.18, 7.32, 15.2], [0.24, 1.27, 15.91], [0.34, 6.12, 15.84], [6.06, 11.08, 16.0], [6.06, 6.22, 15.97], [3.12, 9.83, 16.57], [3.16, 4.99, 16.56], [7.4, 13.4, 17.31], [7.38, 8.53, 17.44], [1.79, 7.34, 17.95], [1.78, 2.44, 17.97], [4.48, 7.36, 18.0], [4.48, 12.26, 18.02], [7.39, 6.15, 18.62], [7.39, 11.07, 18.62], [3.13, 9.71, 19.4], [3.15, 4.85, 19.4], [0.21, 3.6, 20.03], [0.22, 8.49, 20.02], [6.05, 3.68, 20.08], [6.04, 8.56, 20.1], [3.13, 7.38, 20.71], [3.13, 2.5, 20.71], [7.38, 5.94, 21.4], [7.4, 10.93, 21.41], [1.73, 4.75, 21.92], [1.76, 9.65, 21.94], [4.54, 4.93, 22.09], [7.43, 6.05, 3.74], [7.49, 10.92, 3.8], [3.21, 6.01, 3.77], [3.2, 10.88, 3.81], [7.44, 4.87, 5.83], [7.45, 9.71, 5.89], [3.19, 9.68, 5.87], [3.24, 4.77, 5.79], [7.39, 13.43, 7.92], [7.48, 8.53, 8.01], [3.13, 8.52, 7.98], [3.18, 3.53, 7.84], [3.16, 2.49, 10.12], [7.2, 7.37, 10.18], [7.57, 12.24, 10.05], [5.3, 8.86, 11.55], [4.24, 4.13, 11.84], [1.09, 7.26, 13.61], [0.91, 2.51, 13.71], [5.36, 7.51, 13.75], [5.23, 12.34, 13.74], [1.03, 8.54, 15.86], [1.07, 3.69, 15.89], [5.24, 8.62, 15.96], [5.27, 3.72, 15.92], [1.02, 9.76, 17.96], [1.04, 4.9, 17.96], [5.26, 4.92, 18.0], [5.25, 9.81, 18.04], [1.01, 1.23, 20.04], [1.01, 6.11, 20.03], [5.26, 6.14, 20.07], [5.26, 11.01, 20.09], [2.5, 7.01, 10.24]]}, "notes_on_the_results": {"doubts": ["For Zr in place of Cu, with one Cu vacancy, at the boundary: in this narrow cell it can travel through its periodic image, by a closed row of displaced atoms or by leaving a part of itself behind, which is no lone defect's route. Such forms, and the hops whose proposed paths do so, were set aside. ", "For Zr in place of Cu, with one Cu vacancy, at the boundary: its lowest form has an atom on another element's site, and might come apart. Such forms weren't sought systematically, so other cells may have one that was missed. In r²SCAN, at the relaxations' settings, it lies 0.51 eV under the lowest relaxed form with none, from which its barriers would be that much lower. The relaxed hops of its routes don't pass that form, so its barriers assume equilibrium between the forms, and leaving it may take more.", "For Zr in place of Cu, with one Cu vacancy, at the boundary: its route along [1-10] passes a form with an atom on another element's site, and such routes weren't sought systematically.", "For Zr in place of Cu, with one Cu vacancy, at the boundary: its route along [11-1] passes a form with an atom on another element's site, and such routes weren't sought systematically.", "For Zr in place of Cu, with one Cu vacancy, in the perfect crystal: its lowest form has an atom on another element's site, and might come apart. Such forms weren't sought systematically, so other cells may have one that was missed. The relaxed hops of its routes don't pass that form, so its barriers assume equilibrium between the forms, and leaving it may take more.", "For Zr in place of Cu, with one Cu vacancy, in the perfect crystal: its route in any direction passes a form with an atom on another element's site, and such routes weren't sought systematically."]}, "run_times": ["search for forms and paths on the learned potential PET-MAD, 3 runs (95 to 137 atoms): 25 to 8,622 s each on 16 vCPUs (AMD EPYC, Intel Xeon).", "force constants on the learned potential PET-MAD, from which DFT's optimiser starts, 25 runs (95 to 137 atoms): 25 to 482 s each on 8 vCPUs (AMD EPYC, Intel Xeon).", "r²SCAN relaxations of forms, paths and saddles in the DFT code, 33 runs (95 to 137 atoms): 9 to 278 s each on one H100.", "search for forms and paths on the learned potential PET-MAD, 27 runs (95 to 137 atoms): 2 to 1,899 s each on 8 vCPUs (AMD EPYC, Intel Xeon).", "r²SCAN single point, with a search for lower electronic states, in the DFT code, 9 runs (137 atoms): 30 to 40 s each on one H100.", "PBEsol stresses of the perfect crystal, for its lattice, in the DFT code (6 atoms): 51 s on 16 vCPUs (AMD EPYC).", "PBEsol single point, with a search for lower electronic states, in the DFT code, 3 runs (137 atoms): 16 to 31 s each on one H100.", "RPBE stresses of the perfect crystal, for its lattice, in the DFT code (6 atoms): 49 s on 16 vCPUs (AMD EPYC).", "RPBE single point, with a search for lower electronic states, in the DFT code, 4 runs (137 to 138 atoms): 16 to 20 s each on one H100.", "r²SCAN single point, with a search for lower electronic states, in the DFT code (138 atoms): 25 s on one H200.", "PBEsol single point, with a search for lower electronic states, in the DFT code (138 atoms): 15 s on one H200.", "r²SCAN relaxations of forms, paths and saddles in the DFT code, 4 runs (95 atoms): 134 to 1,344 s each on 8 vCPUs (AMD EPYC 9755).", "r²SCAN single point, with a search for lower electronic states, in the DFT code, 6 runs (95 to 96 atoms): 247 to 442 s each on 8 vCPUs (AMD EPYC, AMD EPYC 9755).", "PBEsol single point, with a search for lower electronic states, in the DFT code, 4 runs (95 to 96 atoms): 120 to 196 s each on 8 vCPUs (AMD EPYC, AMD EPYC 9755).", "RPBE single point, with a search for lower electronic states, in the DFT code, 4 runs (95 to 96 atoms): 129 to 242 s each on 8 vCPUs (AMD EPYC, AMD EPYC 9755)."]}